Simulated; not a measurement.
{"formula": "Y2ZrInO", "space_group": "P4/mmm", "property": "plasma frequency and Fermi velocity", "method": {"name": "r²SCAN", "program": "The DFT code and BoltzTraP2 26.3.1", "known_error": "In our tests on 28 metals, its plasma frequencies missed the measured ones by 13% in the median and were mostly too high, most of all in the magnets Fe and FeSn, at 1.7 and 2.6 times the measured."}, "notes": ["BoltzTraP2 interpolated the bands from 110 irreducible k-points. The sums over the Fermi surface are at 300 K, without spin–orbit coupling. The plasma frequency is Drude's, unscreened. All electrons are taken to have one mean free path λ, which isn't calculated. Correlations that make electrons heavier are left out.", "These are the figures of the magnetic order that is given, and can change much with that order."], "caution": "The crystal's structure or ground state is in some doubt; see the notes after the results.", "structure": {"cell": {"a": 4.848, "c": 4.403}, "sites": [["Y", "2e", 0, 0.5, 0.5], ["Zr", "1a", 0, 0, 0], ["In", "1c", 0.5, 0.5, 0], ["O", "1b", 0, 0, 0.5]], "relaxed_in": "r²SCAN", "starting_structure": "a calculated one from the Alexandria database"}, "values": {"plasma_frequency_eV": 3.17, "rms_fermi_velocity_1e5_m_per_s": 4.04, "resistivity_times_mean_free_path_1e-16_ohm_m2": 20.4, "lowest_plasma_frequency_eV": 3.14, "highest_plasma_frequency_eV": 3.19, "resistivity_times_mean_free_path_along_best_axis_1e-16_ohm_m2": 20.0, "resistivity_times_mean_free_path_along_worst_axis_1e-16_ohm_m2": 20.5}, "ground_state": {"method": "r²SCAN", "program": "dft", "energy_above_hull_meV_per_atom": 141, "magnetic_order": "antiferromagnetic"}, "notes_on_the_results": {"notes": ["The plasma frequency is 3.19 eV in the ab plane and 3.14 along c, with a root mean square of 3.17. On their own k-mesh, these sums have 0.49 states per eV and atom at the Fermi level.", "The resistivity times λ is 20.5 × 10⁻¹⁶ Ω m² in the ab plane and 20.0 along c, with a harmonic mean of 20.4.", "The remaining notes are on the crystal's structure and ground state.", "DFT often gives a metal weak moments that the real one lacks, so this one's may not be real."]}, "run_times": {"this_property": ["r²SCAN single point with band energies, 3 runs (10 atoms, 400 k-points, spin-polarised): from 14 s (bands at 48 k-points) to 37 s (bands at 320 k-points) on 16 vCPUs (AMD EPYC), summing to 69 s.", "BoltzTraP2, band interpolation and Boltzmann transport, 2 runs (10 atoms): 3 s (12 bands, 48 irreducible k-points) and 4 s (14 bands, 110 irreducible k-points) on 4 vCPUs (Intel Xeon).", "Together these used 19 vCPU-minutes."]}}